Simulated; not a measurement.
{"formula": "Sr2NbWN5", "space_group": "Cmc2_1", "property": "effective masses", "method": {"name": "r²SCAN without spin–orbit coupling or phonons, as the bare bands' conductivity masses, averaged over each edge's carriers at 300 K", "program": "The DFT code and BoltzTraP2 26.3.1", "known_error": "In our tests against HSE06 with spin–orbit coupling, r²SCAN's mean masses were 8% off for the electrons of 12 semiconductors and 13% off for the holes of nine, which were mostly too light."}, "notes": ["A carrier's mass is the harmonic mean over directions.", "The distance to the next band is the least at one k-point, among the states within 0.1 eV of the edge.", "Coordinates of k are in the reciprocal axes of the conventional cell.", "The remaining notes are on the crystal's structure and ground state.", "The gap in r²SCAN is typically 20 to 30% too narrow, by our tests."], "values": {"electron_mass_mₑ": 1.9, "electron_masses_by_direction_mₑ": {"along a": 1.1, "along c": 2.2, "along b": 3.8}, "electron_density_of_states_mass_mₑ": 3.2, "effective_density_of_conduction_states_at_300_K_per_cm3": 1.4e+20, "conduction_bottom_at": "near k = (0.22, 0, 0)", "distance_to_the_next_conduction_band_eV": 0.05, "hole_mass_mₑ": 2.0, "hole_masses_by_direction_mₑ": {"along a": 1.6, "along b": 2.1, "along c": 2.6}, "hole_density_of_states_mass_mₑ": 2.9, "effective_density_of_valence_states_at_300_K_per_cm3": 1.2e+20, "valence_top_at": "near k = (0.2, 1, 0)", "distance_to_the_next_valence_band_eV": 0.04}, "structure": {"cell": {"a": 3.335, "b": 14.776, "c": 11.016}, "sites": [["Sr", "4a", 0, 0.1086, 0], ["Sr", "4a", 0, 0.1392, 0.3519], ["Nb", "4a", 0, 0.219, 0.6348], ["W", "4a", 0, 0.4452, 0.234], ["N", "4a", 0, 0.0349, 0.6513], ["N", "4a", 0, 0.2889, 0.0277], ["N", "4a", 0, 0.3236, 0.2775], ["N", "4a", 0, 0.3397, 0.6684], ["N", "4a", 0, 0.4977, 0.8769]], "relaxed_in": "r²SCAN", "starting_structure": "a calculated one from the Alexandria database"}, "ground_state": {"method": "r²SCAN", "program": "dft", "energy_above_hull_meV_per_atom": 21, "magnetic_order": "none"}, "run_times": {"this_property": ["r²SCAN single point with band energies, 5 runs (18 atoms, 40 k-points): from 10 s (bands at 48 k-points) to 34 s (bands at 320 k-points) on 16 vCPUs (AMD EPYC), summing to 2.2 min.", "r²SCAN single point with band energies, 2 runs (18 atoms, 40 k-points): 16 s (bands at 2 k-points) and 27 s (bands at 21 k-points) on 4 vCPUs (AMD EPYC).", "BoltzTraP2, band interpolation and Boltzmann transport (18 atoms, 8 bands, 548 irreducible k-points): 19 s on 4 vCPUs (Intel Xeon).", "Together these used 39 vCPU-minutes."]}}